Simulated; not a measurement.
{"formula": "CsAlP2TeS6", "space_group": "C2", "property": "electric field gradients and quadrupole couplings", "method": {"name": "r²SCAN+rVV10", "program": "dft", "known_error": "In our tests on 74 crystals, 83 quadrupole couplings of various elements lay typically 10% from the measured ones, and within 25% four times in five, though small ones can be far off."}, "notes": ["The gradients are for atoms at rest. Vzz is the tensor's principal value of largest size. A coupling is the size of eQVzz/h, for the isotope's tabulated quadrupole moment Q (Stone, IAEA, INDC(NDS)-0833, 2021). A site's number counts its element's sites in the structure's order.", "Spin–orbit coupling is left out, which can move the gradients at and beside Te. In our tests it moved some heavy elements' by next to nothing, and Bi's in Bi₂Se₃ by over half.", "The remaining notes are on the crystal's structure and ground state.", "The gap in r²SCAN+rVV10 is typically 20 to 30% too narrow, by our tests."], "caution": "Some of these results are doubtful; see the notes after them.", "values": {"sites": {"Cs": {"Vzz_1e21_V_per_m2": -5.87, "asymmetry": 0.62, "isotope": "133Cs", "quadrupole_coupling_size_MHz": 0.487, "highest_NQR_line_MHz": 0.1}, "Al": {"Vzz_1e21_V_per_m2": -0.62, "asymmetry": 0.48, "Vzz_axis": "at 26° to its shortest bond (to S)", "isotope": "27Al", "quadrupole_coupling_size_MHz": 2.18, "highest_NQR_line_MHz": 0.628}, "P": {"Vzz_1e21_V_per_m2": 0.32, "asymmetry": 0.99}, "Te": {"Vzz_1e21_V_per_m2": -83.3, "asymmetry": 0.29}, "S1": {"Vzz_1e21_V_per_m2": 18.7, "asymmetry": 0.42, "isotope": "33S", "quadrupole_coupling_size_MHz": 31.3, "highest_NQR_line_MHz": 16.1}, "S2": {"Vzz_1e21_V_per_m2": 18.4, "asymmetry": 0.44, "isotope": "33S", "quadrupole_coupling_size_MHz": 30.8, "highest_NQR_line_MHz": 15.9}, "S3": {"Vzz_1e21_V_per_m2": 18.0, "asymmetry": 0.35, "isotope": "33S", "quadrupole_coupling_size_MHz": 30.2, "highest_NQR_line_MHz": 15.4}}}, "structure": {"cell": {"a": 8.977, "b": 9.474, "c": 7.196, "beta": 96.81}, "sites": [["Cs", "2a", 0, 0, 0], ["Al", "2b", 0, 0.6297, 0.5], ["P", "4c", 0.2101, 0.2783, 0.5756], ["Te", "2b", 0, 0.1072, 0.5], ["S", "4c", 0.1445, 0.4559, 0.7008], ["S", "4c", 0.1483, 0.6606, 0.2421], ["S", "4c", 0.1769, 0.8026, 0.6512]], "relaxed_in": "r²SCAN+rVV10", "starting_structure": "a calculated one from the Open Quantum Materials Database"}, "ground_state": {"method": "r²SCAN+rVV10", "program": "dft", "energy_above_hull_meV_per_atom": 53, "magnetic_order": "none"}, "notes_on_the_results": {"notes": ["By Löwdin's projections, Al's p orbital along the axis of Vzz holds 0.57 electrons, and the two across it 0.56 each on average. These counts move charge from anions to cations, so they compare only between sites with like neighbours, and to about 0.03 electron. In our tests an imbalance of under 0.2 electron followed the gradient poorly.", "Where the asymmetry is near 1, Vzz's sign and axis say little."]}, "run_times": {"this_property": ["r²SCAN+rVV10 single point with electric field gradients (11 atoms, 147 k-points): 15 s on 16 vCPUs (Intel Xeon).", "r²SCAN+rVV10 single point (11 atoms, 147 k-points): 19 s on 16 vCPUs (Intel Xeon).", "Together these used 9.1 vCPU-minutes."]}}